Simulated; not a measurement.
{"formula": "V4P2N", "space_group": "Pbam", "property": "orbital make-up of the electronic states", "method": {"name": "r²SCAN, with Löwdin's projections of the states", "program": "our DFT code", "known_error": "In our tests on 61 crystals, our DFT code and VASP agreed within 0.05 eV on a centre and 1 point on a share nine times in ten, but another choice of orbitals often changes a share by 10 to 60% of itself, and typically moves a centre by 0.1 eV, or by 0.3 for an early metal's d and 0.7 for a metal's p."}, "notes": ["Our DFT code projects the states on free atoms' orbitals, made orthogonal by Löwdin's method, and our own script averages over energy, so counts and shares are approximate.", "A shell's centre is the mean energy of the middle 80% of its filled states, over all its element's atoms, and its marks are the means around their 10% and 90% points. Its count includes its share of the bonds, so a formally empty shell has one too.", "What a shell has below the lowest energy that is counted, as in the 2s bands of N, O and F, is left out, so its count can be short.", "Energies are from the Fermi level, and states are counted down to −12 eV. A shell may have gaps between its marks, so its centre is a mean and needn't be a level. Weight in a distant band can pull a mark far out, and the centre too.", "Densities of states are of both spins, and are converged to about 5%, except beside narrow peaks and in dips. Those at the Fermi level are averaged over about 0.1 eV, so beside a steep edge they take in its tail.", "The rest of the states lies in shells that aren't named, such as most elements' outer s, or in no orbital, as between the atoms. Most metals' empty p shells aren't projected on, so their neighbours' counts and shares take in part of that weight."], "structure": {"cell": {"a": 6.051, "b": 8.903, "c": 3.064}, "sites": [["V", "4g", 0.1909, 0.0707, 0], ["V", "4h", 0.1416, 0.8017, 0.5], ["P", "4g", 0.0648, 0.3504, 0], ["N", "2b", 0, 0, 0.5]], "relaxed_in": "r²SCAN", "starting_structure": "a calculated one from the Alexandria database"}, "values": {"filled_shells": {"V 3d": {"electrons_per_atom": 3.9, "centre_eV": -2.51, "lower_mark_eV": -6.3, "upper_mark_eV": -0.5}, "P 3p": {"electrons_per_atom": 3.6, "centre_eV": -4.81, "lower_mark_eV": -6.9, "upper_mark_eV": -2.6}, "N 2p": {"electrons_per_atom": 4.1, "centre_eV": -6.41, "lower_mark_eV": -7.4, "upper_mark_eV": -4.9}}, "states_at_the_fermi_level_per_eV_per_atom": 0.62, "mean_states_per_eV_per_atom_in_ranges_from_the_fermi_level": {"−1.5 to 0 eV": 0.63, "−0.3 to 0 eV": 0.57, "0 to 0.3 eV": 0.74, "0 to 1.5 eV": 0.94}, "shares_at_the_fermi_level_percent": {"V 3d": 90, "P 3p": 4, "N 2p": 2, "the rest": 5}, "states_at_the_fermi_level_per_eV_per_atom_of_its_element": {"V 3d": 0.97, "P 3p": 0.077, "N 2p": 0.08}}, "ground_state": {"method": "r²SCAN", "program": "our DFT code", "energy_above_hull_meV_per_atom": 58, "magnetic_order": "none"}, "notes_on_the_results": {"notes": ["Within 1.5 eV of the Fermi level the density of states, per eV and atom and averaged over about 0.1 eV, is highest (1.36) at +1.25 eV. Within 1.5 eV of the Fermi level it is lowest (0.44) at −0.75 eV."]}, "run_times": {"this_property": ["Our DFT code, r²SCAN single point with density of states (14 atoms, 288 k-points, 1,848-point k-mesh for the density of states): 32 s on 16 vCPUs (AMD EPYC)."]}}